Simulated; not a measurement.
{"formula": "RbFeMo2O8", "space_group": "P-3m1", "property": "the electronic and static permittivities, Born charges and optical vibrations at Γ", "method": {"name": "the dielectric response, starting from the crystal as relaxed in r²SCAN", "program": "our DFT code", "run_in": "r²SCAN, with HSE06's ε∞", "as_run": ["Our DFT code calculated the vibrations at Γ and the Born charges in r²SCAN, from the forces and the Berry phases with atoms moved, for the relaxed crystal, in its magnetic order and averaged over that order's domains. Perturbation theory here doesn't take that functional with spin, so the electronic permittivity is HSE06's, on the same structure. In our tests HSE06's electronic permittivity was 5% below the measured one in MnO, and 7 to 25% below PBEsol+U's in four oxides."], "by_quantity": ["birefringence: HSE06, on the structure from r²SCAN, of the electrons alone, at long wavelengths; in size", "electronic permittivity: HSE06, on the structure from r²SCAN", "refractive index: HSE06, on the structure from r²SCAN, of the electrons alone, at long wavelengths"], "in_general": "Perturbation theory gives the electronic permittivity and, except in most magnets, the Born charges. Where it can't take the ground state's functional, another stands in. Harmonic vibrations give the ions' part. Against measurements, r²SCAN's electronic permittivity was typically 5% off (HSE06's 2%), at worst 31% high or 66% low, and the top frequency 3%. Across 120 crystals, r²SCAN's static permittivity was typically 4% off below 20, and 21% above. Our DFT code gives the electrons' response and force constants. A repeat uses VASP. Our own scripts take slopes where runs give only forces or Berry phases, impose symmetry and sum rules, find the modes, and apply Gonze and Lee's formulas."}, "notes": ["Our DFT code calculated the vibrations at Γ and the Born charges in r²SCAN, from the forces and the Berry phases with atoms moved, for the relaxed crystal, in its magnetic order and averaged over that order's domains. Perturbation theory here doesn't take that functional with spin, so the electronic permittivity is HSE06's, on the same structure. In our tests HSE06's electronic permittivity was 5% below the measured one in MnO, and 7 to 25% below PBEsol+U's in four oxides."], "caution": "Some of these results are doubtful; see the notes after them.", "values": {"electronic_permittivity": "3.24 (in HSE06, on the structure from r²SCAN)", "static_permittivity": 9.2, "refractive_index": "1.801 (in HSE06, on the structure from r²SCAN)", "birefringence": "0.106 (in HSE06, on the structure from r²SCAN)", "lowest_optical_vibration_at_Γ_in_cm⁻¹": "-29 (in r²SCAN)", "highest_vibration_at_Γ_without_the_longitudinal_shift_in_cm⁻¹": "974 (in r²SCAN)", "highest_vibration_at_Γ_with_the_longitudinal_shift_in_cm⁻¹": 974}, "structure": {"cell": {"a": 5.7, "c": 7.458}, "sites": [["Rb", "1a", 0, 0, 0], ["Fe", "1b", 0, 0, 0.5], ["Mo", "2d", "1/3", "2/3", 0.2677], ["O", "2d", "1/3", "2/3", 0.0368], ["O", "6i", 0.162, 0.838, 0.3419]], "relaxed_in": "r²SCAN", "starting_structure": "a calculated one from the Materials Project"}, "notes_on_the_results": {"notes": ["Electronic permittivity ε∞, with the ions held: 3.37 in the plane of a and b and 2.99 along c, with a mean of 3.24. Well below the gap and above the vibrations, the mean gives a refractive index of 1.801, and the birefringence is 0.106, with the lower index for a field along c.", "Born charges in e, as means over directions: Rb +1.28, Fe +5.41 (principal values +4.19, +6.02 and +6.02), Mo +4.40 (principal values +3.74, +4.72 and +4.72), O1 −1.33 (principal values −2.71, −0.64 and −0.64), O2 −2.14 (principal values −4.78, −0.82 and −0.81).", "Static permittivity, with the ions free and the cell held: 11.0 in the plane of a and b and 5.71 along c, with a mean of 9.21. Of the 5.97 that the ions add to the mean, 3.24 comes from the vibration at 224 cm⁻¹ (kinetic energy 76% Fe and 21% O) and 1.01 from that at 787 cm⁻¹ (79% O and 20% Mo). No mean frequency of the polar vibrations is given, since the lowest vibration came out imaginary.", "Optical vibrations at Γ, without the longitudinal shift, run from 29i to 974 cm⁻¹, and number 33. The lowest one's kinetic energy is 100% O, and the highest one's 100% O. With the field that a long polar wave brings, the polar vibrations reach 970 cm⁻¹ at most, so the highest frequency is still the 974 of one that isn't polar.", "The lowest frequency is too near zero to tell whether the crystal would distort, since for such a vibration a real one under 32 cm⁻¹ can't be told from an imaginary one.", "By site, the lowest vibration's kinetic energy is 100% O2.", "For comparison, the crystal was relaxed again and calculated wholly in PBEsol, with a U of 3.5 eV on Fe and 4.38 eV on Mo. Its volume there is 0.2% larger. That gives a mean electronic permittivity of 3.73 and a static one of 9.64, with the lowest vibration at 16 cm⁻¹."], "on_the_method": {"caveats": ["No mean frequency of the polar vibrations is given, since the lowest vibration came out imaginary.", "The lowest frequency is too near zero to tell whether the crystal would distort, since for such a vibration a real one under 32 cm⁻¹ can't be told from an imaginary one."]}}, "run_times": {"this_calculation": ["Our DFT code, r²SCAN finite-difference Γ-point phonons with their ground state (24 atoms, 45 k-points, spin-polarised): 24 min on 16 vCPUs (AMD EPYC).", "Our DFT code, r²SCAN single point with Berry-phase polarisation, 23 runs (24 atoms, 5×5×5 k-mesh, spin-polarised): 1.8 to 8.4 min each on 16 vCPUs, summing to 83 min.", "Our DFT code, HSE06 single point (24 atoms, 12 k-points, spin-polarised): 30 s on 16 vCPUs (AMD EPYC).", "Our DFT code, HSE06 DFPT permittivity and Born charges with their ground state (24 atoms, 12 k-points, spin-polarised): 31 min on 32 vCPUs (Intel Xeon).", "Our DFT code, PBEsol+U single point (24 atoms, 24 k-points, spin-polarised): 11 s on 4 vCPUs (AMD EPYC).", "Our DFT code, PBEsol+U single point (24 atoms, 108 k-points, spin-polarised): 10 s on 16 vCPUs (AMD EPYC).", "Our DFT code, PBEsol+U relaxation (24 atoms, 24 k-points, spin-polarised, 4 steps): 9 s on 16 vCPUs (AMD EPYC).", "Our DFT code, PBEsol+U single point with band energies, 2 runs (24 atoms, 108 k-points, spin-polarised): 14 s (bands at 41 k-points) and 19 s (bands at 75 k-points) on 16 vCPUs (AMD EPYC).", "Our DFT code, PBEsol+U DFPT Γ-point phonons, permittivity and Born charges with their ground state (24 atoms, 45 k-points, 96-point k-mesh for the field's response in a reduced basis, spin-polarised): 31 min on 16 vCPUs (AMD EPYC).", "Together these used 54 vCPU-hours."]}}